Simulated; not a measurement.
{"formula": "Ag2Au9Ga", "space_group": "P4/mmm", "property": "orbital make-up of the electronic states", "method": {"name": "r²SCAN, with Löwdin's projections of the states", "program": "our DFT code", "known_error": "In our tests on 61 crystals, our DFT code and VASP agreed within 0.05 eV on a centre and 1 point on a share nine times in ten, but another choice of orbitals often changes a share by 10 to 60% of itself, and typically moves a centre by 0.1 eV, or by 0.3 for an early metal's d and 0.7 for a metal's p."}, "notes": ["Our DFT code projects the states on free atoms' orbitals, made orthogonal by Löwdin's method, and our own script averages over energy, so counts and shares are approximate.", "A shell's centre is the mean energy of the middle 80% of its filled states, over all its element's atoms, and its marks are the means around their 10% and 90% points. Its count includes its share of the bonds, so a formally empty shell has one too.", "Energies are from the Fermi level, and states are counted down to −12 eV, or −17 for Ga 4s and Ga 4p. A shell may have gaps between its marks, so its centre is a mean and needn't be a level. Weight in a distant band can pull a mark far out, and the centre too.", "Densities of states are of both spins, and are converged to about 5%, except beside narrow peaks and in dips. Those at the Fermi level are averaged over about 0.1 eV, so beside a steep edge they take in its tail.", "These states are calculated without spin–orbit coupling, which would split Au 5d."], "caution": "Some of these results are doubtful; see the notes after them.", "values": {"filled_shells": {"Ag 4d": {"electrons_per_atom": 9.9, "centre_eV": -4.58, "lower_mark_eV": -6.3, "upper_mark_eV": -2.8}, "Au 5d": {"electrons_per_atom": 9.7, "centre_eV": -4.51, "lower_mark_eV": -6.5, "upper_mark_eV": -2.6}, "Ga 4s": {"electrons_per_atom": 1.5, "centre_eV": -6.5, "lower_mark_eV": -9.7, "upper_mark_eV": -1.1}, "Ga 4p": {"electrons_per_atom": 2.4, "centre_eV": -4.44, "lower_mark_eV": -7.8, "upper_mark_eV": -0.5}}, "states_at_the_fermi_level_per_eV_per_atom": 0.28, "mean_states_per_eV_per_atom_in_ranges_from_the_fermi_level": {"−1.5 to 0 eV": 0.27, "−0.3 to 0 eV": 0.31, "0 to 0.3 eV": 0.32, "0 to 1.5 eV": 0.28}, "shares_at_the_fermi_level_percent": {"Au 5d": 26, "Ga 4p": 13, "Ga 4s": 5, "Ag 4d": 2, "the rest": 53}, "states_at_the_fermi_level_per_eV_per_atom_of_its_element": {"Ag 4d": 0.034, "Au 5d": 0.099, "Ga 4s": 0.16, "Ga 4p": 0.45}}, "structure": {"cell": {"a": 4.136, "c": 12.149}, "sites": [["Ag", "2g", 0, 0, 0.3326], ["Au", "1c", 0.5, 0.5, 0], ["Au", "2e", 0, 0.5, 0.5], ["Au", "2h", 0.5, 0.5, 0.3325], ["Au", "4i", 0, 0.5, 0.1633], ["Ga", "1a", 0, 0, 0]], "relaxed_in": "r²SCAN", "starting_structure": "a calculated one from the Alexandria database"}, "ground_state": {"method": "r²SCAN", "program": "our DFT code", "energy_above_hull_meV_per_atom": 31, "magnetic_order": "none"}, "notes_on_the_results": {"notes": ["Within 1.5 eV of the Fermi level the density of states, per eV and atom and averaged over about 0.1 eV, is highest (0.33) at +0.25 eV. Within 1.5 eV of the Fermi level it is lowest (0.19) at −0.70 eV.", "The rest of the states lies in shells that aren't named, such as most elements' outer s, or in no orbital, as between the atoms. At the Fermi level it is so large that the named shells are a poor description. Most metals' empty p shells aren't projected on, so their neighbours' counts and shares take in part of that weight."]}, "run_times": {"this_property": ["Our DFT code, r²SCAN single point with density of states (12 atoms, 243 k-points, 1,536-point k-mesh for the density of states): 30 s on 16 vCPUs (AMD EPYC)."]}}